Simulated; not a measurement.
{"formula": "Na6Si3OS8", "space_group": "P2_1/c", "property": "the band gap in LAK, TASK, mTASK or HLE17, semilocal stand-ins for a hybrid", "method": {"name": "a meta-GGA made for gaps, starting from the crystal as relaxed in r²SCAN", "program": "VASP 6.6.1", "settings": {"functional": "HLE17"}, "run_in": "HLE17", "in_general": "Each meta-GGA is self-consistent on the ground state's structure and magnetic order, without spin–orbit coupling. Against measured gaps, our mean signed errors for s–p semiconductors and for insulators over 4.5 eV were: TASK +0.1 and −0.5 eV, mTASK +0.4 and +0.5, LAK −0.2 and −2.4, HLE17 −0.3 and −1.7, and r²SCAN −0.6 and −2.5. All were low for oxides with empty d shells, and TASK averaged −0.7 in oxides and fluorides. VASP gives the levels, and our own scripts find the band edges. Any check in GPAW calls Libxc through a wrapper of our own for LAK and HLE17, and makes some of its PAW files afresh.", "caveats": ["HLE17's authors scaled its exchange and correlation empirically, partly to match semiconductors' measured band gaps, and this crystal may have been among those used."]}, "structure": {"cell": {"a": 6.798, "b": 14.33, "c": 17.489, "beta": 112.23}, "sites": [["Na", "4e", 0.0105, 0.0744, 0.0888], ["Na", "4e", 0.0712, 0.6521, 0.8626], ["Na", "4e", 0.1024, 0.1861, 0.3256], ["Na", "4e", 0.2739, 0.0622, 0.5277], ["Na", "4e", 0.3485, 0.5011, 0.2919], ["Na", "4e", 0.4592, 0.1726, 0.9869], ["Si", "4e", 0.1911, 0.6462, 0.6509], ["Si", "4e", 0.3043, 0.643, 0.1246], ["Si", "4e", 0.4884, 0.2321, 0.1754], ["O", "4e", 0.1874, 0.7417, 0.1295], ["S", "4e", 0.0869, 0.5381, 0.1229], ["S", "4e", 0.1026, 0.1164, 0.843], ["S", "4e", 0.2092, 0.2464, 0.072], ["S", "4e", 0.2464, 0.6757, 0.3417], ["S", "4e", 0.2863, 0.5622, 0.574], ["S", "4e", 0.4116, 0.141, 0.2603], ["S", "4e", 0.4179, 0.6357, 0.0301], ["S", "4e", 0.4365, 0.6289, 0.775]], "relaxed_in": "r²SCAN", "starting_structure": "a measured one from the Crystallography Open Database"}, "values": {"band_gap_in_HLE17_in_eV": 4.28, "excess_of_the_least_direct_gap_over_the_band_gap_in_HLE17_in_eV": 0}, "notes_on_the_results": {"notes": ["Band gap in HLE17, by VASP, on the structure that r²SCAN gave: 4.28 eV, direct, at the zone-boundary point k = (0.5, 0, 0). Here k is in the reciprocal axes of the conventional cell.", "Band gap in r²SCAN itself, by our DFT code in the ground state: 4.09 eV, indirect, from the zone-boundary point k = (0.5, 0, 0) to Γ."]}, "run_times": {"this_calculation": ["VASP, HLE17 ground state and band-edge search (72 atoms, 8 k-points): 2.6 h on 16 vCPUs (Intel Xeon)."]}}